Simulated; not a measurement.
{"formula": "Sr2TiRuO6", "space_group": "P4/mmm", "property": "optical response and colour of a metal", "method": {"name": "r²SCAN", "program": "dft", "known_error": "In our tests on 21 metals, its reflectance near 633 nm missed the measured one by 4 percentage points in the median, but by 19 to 28 in copper, TiN and AuAl₂, and in an earlier test by 38 in VN."}, "notes": ["The spectrum is that of independent particles, without local fields or spin–orbit coupling. The free electrons' damping isn't calculated, but taken as 0.1 eV. The transitions between bands are smeared by 0.1 eV, and their lifetimes, which would smooth peaks and dips, are left out.", "A reflectance is a flat surface's at normal incidence, and the colour is that of its mirror reflection in daylight. They and ε are means over polarisations. The film is free-standing and has that mean ε, and the sunlight is AM1.5G. The sphere is far smaller than the wavelength, and a value for a range is a mean over photon energy.", "These are the figures of the magnetic order that is given, and can change much with that order. The plasma energy and colour can be far off if the moments are false.", "The lowest plasmon is taken as the first energy at which ε₁ rises through zero with an ε₂ under 2, or under 5 if that zero is sharp. The strongest peak of energy loss can lie far higher.", "The remaining notes are on the crystal's structure and ground state.", "Without a U, r²SCAN can turn an insulating oxide or halide with moments into a metal.", "r²SCAN can give a metal moments that are too large, or that the real one lacks, and can choose the wrong order."], "caution": "The crystal's structure or ground state is in some doubt; see the notes after the results.", "values": {"unscreened_plasma_energy_of_free_electrons_eV": 2.41, "least_unscreened_plasma_energy_over_polarisations_eV": 0.56, "polarisation_of_plasmon_and_onset": "across c", "lowest_plasmon_eV": 1.22, "interband_onset_eV": null, "width_of_clear_window_above_plasmon_eV": 1.2, "reflectance_percent": {"450 nm": 22, "550 nm": 22, "633 nm": 20, "650 nm": 19}, "permittivity_at_633_nm": {"ε1": 7.8, "ε2": 0.66}, "interband_ε2": {"0.5 eV": 0.52, "0.75 eV": 0.14, "1 eV": 0.05, "1.25 eV": 0.04, "1.5 eV": 0.05, "2 eV": 1.2, "3 eV": 3.3, "5 eV": 6.8}, "colour_CIELAB": {"L*": 54, "a*": 0, "b*": 0, "C*": 0}, "sunlight_absorbed_by_an_opaque_piece_percent": 72, "daylight_through_a_10_nm_film_percent": 70, "width_of_hyperbolic_range_eV": 0.86, "absorption_of_a_small_sphere_in_water_um2_per_um3": {"400 to 700 nm": 5.6, "700 to 1350 nm": 10}, "mean_interband_ε2_from_800_to_2500_nm": 0.11}, "structure": {"cell": {"a": 3.915, "c": 7.854}, "sites": [["Sr", "2g", 0, 0, 0.2465], ["Ti", "1c", 0.5, 0.5, 0], ["Ru", "1d", 0.5, 0.5, 0.5], ["O", "2e", 0, 0.5, 0.5], ["O", "2f", 0, 0.5, 0], ["O", "2h", 0.5, 0.5, 0.2465]], "relaxed_in": "r²SCAN", "starting_structure": "a calculated one from the Materials Project"}, "ground_state": {"method": "r²SCAN", "program": "dft", "energy_above_hull_meV_per_atom": 15, "magnetic_order": "ferromagnetic", "kind_of_order_is_decided_in_this_method": false}, "notes_on_the_results": {"notes": ["The free electrons' plasma energy is 2.41 eV (2.9 across c and 0.6 along c). The plasmon is given for light polarised across c, where the crystal conducts best. With the transitions between bands, the lowest plasmon lies at 1.22 eV, where that polarisation's ε₁ rises through zero and ε₂, with the free electrons' part, is 0.52. By axis, the lowest plasmons are: 1.22 eV across c and none under 8 eV (a zero at 0.18 eV is too damped) along c.", "Up to 8 eV, the mean ε₂ of the transitions between bands has local peaks of 3.6 at 2.2 eV, 6.7 at 3.4 eV and 7.6 at 4.9 eV. For light polarised across c, the ε₂ of the transitions between bands is already over 1 at 0.3 eV, the lowest energy that is looked at, so no onset is given. But it falls under 1 higher up. Counting only energies below 5 eV, it stays there longest from 0.46 eV, and that stretch ends at 2.42 eV. It stays under 1 from the plasmon up to 2.42 eV, which is a clear window of 1.20 eV.", "At 633 nm, by axis, ε is 4.6 + 0.27i across c and 14 + 1.5i along c. Depending on the polarisation, it reflects 13% across c and 34% along c, a contrast of 21 points.", "Between 0.5 and 5 eV, a small sphere of it in water absorbs with its most prominent peak at 0.98 eV, where its cross-section for each volume is 70 μm² per μm³ and ε is −3.4 + 0.98i for the polarisation that absorbs most. The sphere's plasmon needs ε₁ near −3.5 and a small ε₂.", "From 0.3 eV, the lowest energy that is looked at, to 1.16 eV the crystal is hyperbolic: ε₁ is negative for one polarisation and positive for another, and in both larger in size than ε₂. The loss matters least at 0.72 eV, where ε is −11 + 2.5i across c and 6.9 + 0.11i along c. Its upper end is set by the negative ε₁, and just beyond it ε is −0.51 + 0.58i across c.", "The remaining notes are on the crystal's structure and ground state.", "The crystal lies 15 meV per atom above another structure of this formula, one from OQMD in space group Fm-3m.", "The magnetic order is undecided, since the lowest states are too close to rank with confidence.", "The Ru ions lie on a symmetry axis and, by a rough count from the net moment, may have their d level partly filled, and no run started from a Jahn–Teller distortion that alternates from ion to ion. So r²SCAN could have missed a gap that needs such a distortion, or an order of the orbitals or charges.", "The ground state leaves out spin–orbit coupling, which is strong on Ru, and can change or remove the moments, and with them the order and any gap."]}, "run_times": {"this_property": ["r²SCAN single point with independent-particle optics (10 atoms, 1,024 k-points, 103 bands, k·p interpolation between the k-points, spin-polarised): 72 s on 16 vCPUs (AMD EPYC)."]}}